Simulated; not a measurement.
{"series": "Knocking atoms off Si(100)-(2×1), with one H on each dimer atom, then modified (H replaced by Cl: 6 in the cell, or 5.1 per nm²), along the normal", "what_changes": "the kicked atoms", "about": "These values are gathered from the members' own records, and the series may have further members that aren't given here. A pair of members is compared in the methods that have both. The methods disagree on it if two put it in opposite orders, each by more than any stated margin, and it's otherwise too close to tell if one is within that margin. Signs are counted likewise. A percentage is null where the mean size is within the margin. Agreement between methods doesn't show that they're right.", "quantities": [{"quantity": "the least kick that takes it off, in eV", "methods_and_checks": ["Molecular dynamics in r²SCAN in VASP, on few k-points, with each threshold found to within 3%. Where surfaces are compared, each has one site, chosen for its few bonds to the host, and beside a foreign atom if any is. It needn't be the easiest site. A group's atoms all get the same velocity, and the threshold for a recoil of just one of them could be quite different. A sample was searched again in other functionals. Three thresholds in r²SCAN were checked against electron-beam damage. A threshold's largest part is the energy to free an atom, which was checked by 24 elements' cohesive energies, without zero-point or spin–orbit terms. In r²SCAN those are a mean of 0.36 eV (6%) off, and the differences between elements 0.51 eV (25%), of which 94% have the right sign. The three thresholds meet the marks that were set beforehand, but those differences miss theirs, of 20%, so a comparison between elemental solids is rough."], "members": [{"member": "Cl from atom 72, with 1 bond to Si", "r²SCAN": 5.01}, {"member": "SiCl from atom 66, with 3 bonds to Si", "note": "After a weaker kick it comes back while moving fast sideways, and might then bounce off.", "r²SCAN": 9.3}]}, {"quantity": "the frozen removal energy, in eV", "methods_and_checks": ["In VASP, on few k-points. The energy to take the kicked atoms far away with every atom frozen, theirs and the slab's, as single points on the r²SCAN structure. The slab and the free atoms are each neutral, and each the lowest that a few starting spins led to. The other methods start from r²SCAN's electronic states, and only rVV10 has long-range dispersion. Nothing relaxes, so it's more than a desorption energy. It can't be measured."], "members": [{"member": "Cl from atom 72, with 1 bond to Si", "r²SCAN": 4.09, "r²SCAN+rVV10": 4.21, "PBEsol": 4.36, "RPBE": 3.82, "HSE06": 4.09}, {"member": "SiCl from atom 66, with 3 bonds to Si", "r²SCAN": 6.25, "r²SCAN+rVV10": 6.51, "PBEsol": 6.19, "RPBE": 5.43, "HSE06": 6.3}], "agreement": {"margin": 0.1, "all methods": {"on_each_member's_sign": {"agree": 2, "disagree": 0}, "on_each_pair's_order": {"agree": 1, "disagree": 0}}, "r²SCAN+rVV10 against r²SCAN": {"on_each_member's_sign": {"agree": 2, "disagree": 0}, "on_each_pair's_order": {"agree": 1, "disagree": 0}, "mean_difference": 0.19, "mean_absolute_difference_as_percent_of_the_mean_size": 3.7, "mean_absolute_difference_in_changes_between_members_as_percent_of_their_mean_size": 6.5}, "PBEsol against r²SCAN": {"on_each_member's_sign": {"agree": 2, "disagree": 0}, "on_each_pair's_order": {"agree": 1, "disagree": 0}, "mean_difference": 0.105, "mean_absolute_difference_as_percent_of_the_mean_size": 3.2, "mean_absolute_difference_in_changes_between_members_as_percent_of_their_mean_size": 15.3}, "RPBE against r²SCAN": {"on_each_member's_sign": {"agree": 2, "disagree": 0}, "on_each_pair's_order": {"agree": 1, "disagree": 0}, "mean_difference": -0.545, "mean_absolute_difference_as_percent_of_the_mean_size": 10.5, "mean_absolute_difference_in_changes_between_members_as_percent_of_their_mean_size": 25.5}, "HSE06 against r²SCAN": {"on_each_member's_sign": {"agree": 2, "disagree": 0}, "on_each_pair's_order": {"agree": 1, "disagree": 0}, "mean_difference": 0.025, "mean_absolute_difference_as_percent_of_the_mean_size": 0.5, "mean_absolute_difference_in_changes_between_members_as_percent_of_their_mean_size": 2.3}}}]}